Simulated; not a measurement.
{"formula": "CHO", "space_group": "P-1", "property": "band gap", "method": {"name": "HSE06, without phonons or spin–orbit coupling, but for the values that name the coupling", "program": "dft", "known_error": "In our tests on crystals of molecules or rare-gas atoms, HSE06's gap was 2 to 4.6 eV narrower than our G₀W₀'s and 3.8 narrower than one measured band gap, though 0.3 above one edge of absorption."}, "notes": ["Coordinates of k are in the reciprocal axes of the conventional cell."], "structure": {"cell": {"a": 5.584, "b": 5.993, "c": 8.981, "alpha": 71.59, "beta": 88.34, "gamma": 70.83}, "sites": [["C", "2i", 0.0213, 0.0621, 0.3378], ["C", "2i", 0.023, 0.1559, 0.1626], ["C", "2i", 0.1149, 0.0959, 0.5888], ["C", "2i", 0.1371, 0.1556, 0.4272], ["C", "2i", 0.2208, 0.2154, 0.6802], ["H", "2i", 0.2417, 0.2791, 0.371], ["H", "2i", 0.2278, 0.1685, -0.0082], ["H", "2i", 0.2937, 0.6143, 0.1407], ["H", "2i", 0.4655, 0.3785, 0.6844], ["H", "2i", 0.4332, 0.58, 0.8332], ["O", "2i", 0.1374, 0.2327, 0.8062], ["O", "2i", 0.1735, 0.7132, 0.9221], ["O", "2i", 0.2489, 0.0999, 0.1094], ["O", "2i", 0.3946, 0.3037, 0.6132], ["O", "2i", 0.4308, 0.5057, 0.2217]], "relaxed_in": "r²SCAN+rVV10", "starting_structure": "a measured one from the Crystallography Open Database"}, "values": {"band_gap_eV": 4.37, "gap_type": "indirect", "valence_top_at": "zone-boundary point k = (0.5, 0.5, 0.5)", "conduction_bottom_at": "zone-boundary point k = (0.5, 0.5, 0)", "least_direct_gap_eV": 4.46, "least_direct_gap_at": "zone-boundary point k = (0.5, 0.5, 0.5)", "band_gap_with_spin_orbit_eV": 4.37}, "ground_state": {"method": "r²SCAN+rVV10", "program": "dft", "energy_above_hull_meV_per_atom": 108, "band_gap_eV": 3.44, "magnetic_order": "none"}, "notes_on_the_results": {"notes": ["Spin–orbit coupling doesn't change the gap in r²SCAN on this structure, and so is taken not to change HSE06's.", "The remaining notes are on the crystal's structure and ground state.", "Its volume ends 7% smaller and its cell's b ends 6% shorter than in the measured structure from which it began. The calculation leaves out thermal and zero-point expansion."]}, "run_times": {"this_property": ["HSE06 single point with band energies (30 atoms, 24 k-points, bands at 5 k-points): 9 s on 16 vCPUs (AMD EPYC).", "r²SCAN single point, 2 runs (30 atoms): 7 s (40 k-points) and 15 s (168 k-points) on 16 vCPUs (Intel Xeon).", "r²SCAN single point with band energies, 2 runs (30 atoms, 40 k-points): 4 s (bands at 44 k-points) and 9 s (bands at 102 k-points) on 16 vCPUs (AMD EPYC).", "r²SCAN+SOC single point with band energies (30 atoms, 40 k-points, with a search for the band edges over many further k-points): 33 s on 16 vCPUs (Intel Xeon).", "Together these used 21 vCPU-minutes.", "Of these, the runs added for a study of the band edges with spin–orbit coupling (methods run: r²SCAN, r²SCAN+SOC) used 18 vCPU-minutes.", "A calculation may also rest on runs that weren't added for it."]}}